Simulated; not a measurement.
{"formula": "MnRhIrAl", "space_group": "F-43m", "property": "optical response and colour of a metal", "method": {"name": "r²SCAN", "program": "dft", "known_error": "In our tests on 21 metals, its reflectance near 633 nm missed the measured one by 4 percentage points in the median, but by 19 to 28 in copper, TiN and AuAl₂, and in an earlier test by 38 in VN."}, "notes": ["The spectrum is that of independent particles, without local fields or spin–orbit coupling. The free electrons' damping isn't calculated, but taken as 0.1 eV. The transitions between bands are smeared by 0.1 eV, and their lifetimes, which would smooth peaks and dips, are left out.", "A reflectance is a flat surface's at normal incidence, and the colour is that of its mirror reflection in daylight. They and ε are means over polarisations. The film is free-standing and has that mean ε, and the sunlight is AM1.5G. The sphere is far smaller than the wavelength, and a value for a range is a mean over photon energy.", "These are the figures of the magnetic order that is given, and can change much with that order. The plasma energy and colour can be far off if the moments are false. Its magnetic order, with its orbitals, has less symmetry than the structure, and so adds to any difference between polarisations. Domains, or warmth, would average that part out.", "The lowest plasmon is taken as the first energy at which ε₁ rises through zero with an ε₂ under 2, or under 5 if that zero is sharp. The strongest peak of energy loss can lie far higher. Over 8 eV ε₁ often grazes zero, so the plasmon can be many eV wide, and another zero could have counted. Its energy hasn't been tested against measurement.", "The remaining notes are on the crystal's structure and ground state.", "r²SCAN can give a metal moments that are too large, or that the real one lacks, and can choose the wrong order."], "caution": "The crystal's structure or ground state is in some doubt; see the notes after the results.", "values": {"unscreened_plasma_energy_of_free_electrons_eV": 4.36, "polarisation_of_plasmon_and_onset": "in the direction in which the crystal conducts best", "lowest_plasmon_eV": 19.81, "interband_onset_eV": null, "reflectance_percent": {"450 nm": 49, "550 nm": 52, "633 nm": 51, "650 nm": 51}, "permittivity_at_633_nm": {"ε1": 4.8, "ε2": 21}, "interband_ε2": {"0.5 eV": 29, "0.75 eV": 28, "1 eV": 26, "1.25 eV": 22, "1.5 eV": 22, "2 eV": 20, "3 eV": 15, "5 eV": 9.0}, "colour_CIELAB": {"L*": 77, "a*": -1, "b*": 2, "C*": 3}, "sunlight_absorbed_by_an_opaque_piece_percent": 46, "daylight_through_a_10_nm_film_percent": 22, "width_of_hyperbolic_range_eV": null, "absorption_of_a_small_sphere_in_water_um2_per_um3": {"400 to 700 nm": 13, "700 to 1350 nm": 5.5}, "mean_interband_ε2_from_800_to_2500_nm": 25}, "structure": {"cell": {"a": 6.022}, "sites": [["Mn", "4a", 0, 0, 0], ["Rh", "4c", 0.25, 0.25, 0.25], ["Ir", "4d", 0.75, 0.75, 0.75], ["Al", "4b", 0.5, 0.5, 0.5]], "relaxed_in": "r²SCAN", "starting_structure": "a calculated one from the Alexandria database"}, "ground_state": {"method": "r²SCAN", "program": "dft", "energy_above_hull_meV_per_atom": 20, "magnetic_order": "antiferromagnetic"}, "notes_on_the_results": {"notes": ["The free electrons' plasma energy is 4.36 eV (4.6 at 45° from c, 4.6 at 35° from a and 3.9 at 55° from b). The plasmon is given for light polarised in the direction in which the crystal conducts best. That polarisation's ε₁ first rises through zero at 1.23 eV, but with an ε₂ of 24 that is too damped to count as a plasmon. The lowest zero that is sharp, or has little loss, is the plasmon at 19.81 eV.", "For light polarised in the direction in which the crystal conducts best, the ε₂ of the transitions between bands is already over 1 at 0.3 eV, the lowest energy that is looked at, so no onset is given. A clear window, in which it stays under 1 just above the plasmon, is looked for only where the plasmon lies under 5 eV.", "The absorption of a small sphere of it in water has no strong, clear peak between 0.5 and 5 eV, but rises to 59 μm² per μm³ by 5 eV. The sphere's plasmon needs ε₁ near −3.5 and a small ε₂.", "From 0.73 eV to 1.23 eV, ε₁ is negative for one polarisation and positive for another, and that is the widest of several such stretches. But to count as hyperbolic it has to be larger in size than ε₂ in both, and no such range is 0.05 eV wide. Within that stretch it comes nearest at 1.02 eV, where ε is −5.8 + 29i at 40° from b and 5.3 + 25i at 55° from c.", "The order of its spins splits polarisations that the structure makes alike, so its contrast between polarisations and any hyperbolic range may owe something to that order, and aren't given as values.", "The remaining notes are on the crystal's structure and ground state.", "In its magnetic order, a distortion shifts atoms by up to 0.01 Å, which is averaged out in the structure that is given."]}, "run_times": {"this_property": ["r²SCAN single point with independent-particle optics (8 atoms, 864 k-points, 118 bands, k·p interpolation between the k-points, spin-polarised): 3.4 min on 4 vCPUs (Intel Xeon)."]}}